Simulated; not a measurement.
{"formula": "BiInS3", "space_group": "P2_1/m", "property": "relaxed structure and formation energy", "method": {"name": "r²SCAN+rVV10", "program": "dft", "known_error": "On compounds with a large volume per atom in our tests, it missed measured formation enthalpies by 0.06 eV per atom and volumes by 1.7% on average. Its competing phases and elements may have used any of our builds. Put on one zero, their energies agreed within 0.13 meV per atom in nine of ten, but about one magnetic run in fifty ended in another state."}, "notes": ["A learned potential took the relaxation's first steps, and DFT finished it. No distortion of lower symmetry was looked for, except any that an order of spins or orbitals brings, so the crystal may be unstable against one.", "The values with spin–orbit coupling rest on a further run, with no atom moved. All the others leave it out. In our tests on four compounds of Pb, formation energies lay 0.12 eV per atom below measured enthalpies on average without the coupling, and 0.03 below with it.", "The hull is built from a list of measured and predicted phases of these elements, in the same method. Most of those were relaxed by a learned potential and then loosely by DFT, which in a few left the potential's cell as it was.", "Without spin–orbit coupling, which lowers free atoms of Tl, Pb, Bi and Po, the cohesive energy is too high.", "A label such as S1 counts that element's sites, in the structure's order.", "The formation energy is relative to rhombohedral Bi, fcc In and orthorhombic S₈.", "The relaxed crystal is itself among the listed phases, one from the Materials Project.", "Without spin–orbit coupling, the gap in r²SCAN+rVV10 of a compound of Pb, Bi or Po can be far wider than the real one, as it is in PbTe and Bi₂Te₃.", "With spin–orbit coupling a gap in r²SCAN+rVV10 is usually too narrow, so it needn't be nearer the real one than the gap without."], "structure": {"cell": {"a": 6.535, "b": 3.887, "c": 9.791, "beta": 92.66}, "sites": [["Bi", "2e", 0.1092, 0.25, 0.3512], ["In", "2e", 0.7436, 0.25, 0.9946], ["S", "2e", 0.0713, 0.25, 0.851], ["S", "2e", 0.4269, 0.25, 0.1474], ["S", "2e", 0.748, 0.25, 0.4799]], "relaxed_in": "r²SCAN+rVV10", "before_relaxation": {"source": "a calculated one from the Materials Project", "space_group": "P2_1/m", "cell": {"a": 6.594, "b": 3.904, "c": 9.907, "beta": 91.4}, "sites": [["Bi", "2e", 0.1021, 0.25, 0.3482], ["In", "2e", 0.7446, 0.25, 0.9958], ["S", "2e", 0.074, 0.25, 0.8526], ["S", "2e", 0.4203, 0.25, 0.1442], ["S", "2e", 0.7508, 0.25, 0.4903]]}}, "values": {"formation_energy_eV_per_atom": -0.594, "energy_above_hull_meV_per_atom": 29, "cohesive_energy_eV_per_atom": 3.48, "band_gap_eV": 1.58, "gap_is_direct": false, "least_direct_gap_eV": 1.78, "density_g_per_cm3": 5.61, "volume_Å3_per_atom": 24.84, "magnetic_order": "none", "formation_energy_with_spin_orbit_eV_per_atom": -0.53, "band_gap_with_spin_orbit_eV": 1.08, "least_direct_gap_with_spin_orbit_eV": 1.23, "dimensions_of_bonding": 3, "is_polar": false, "nearest_neighbours_Å": {"In–S": 2.61, "Bi–S": 2.69}, "neighbours": {"Bi": "6 S at 2.69 to 2.98 Å [BiS₆ octahedron, uneven bonds, angles 80 to 100°]", "In": "6 S (3 at 2.61, 1 at 2.62 and 2 at 2.71 Å) [InS₆ octahedron, angles 86 to 96°]", "S1": "3 In (1 at 2.62 and 2 at 2.71 Å) and 2 Bi at 2.98 Å", "S2": "3 In at 2.61 Å and 1 Bi at 2.95 Å", "S3": "3 Bi (2 at 2.69 and 1 at 2.73 Å)"}, "shortest_distances_of_other_pairs_Å": {"In–In": 3.74, "Bi–Bi": 3.83}, "lowest_mixture_of_other_formulas": [{"formula": "Bi3In5S12", "space_group": "C2/m", "share_of_atoms": 0.8, "formation_energy_eV_per_atom": -0.658, "structure_is_from": "the Materials Project"}, {"formula": "Bi2S3", "space_group": "Pnma", "share_of_atoms": 0.2, "formation_energy_eV_per_atom": -0.454, "structure_is_from": "the Materials Project"}], "energy_above_that_mixture_meV_per_atom": 23}, "measured": ["Measured on InBiS3 (Pnma): band gap 1.3 eV (film, 500 nm, optical absorption)."], "notes_on_the_results": {"notes": ["Through its 6 S, Bi shares edges with 4 Bi and 3 In, and corners with 3 In. Through its 6 S, In shares edges with 3 Bi and 6 In, and corners with 3 Bi.", "The crystal lies 29 meV per atom above another structure of this formula, one built by analogy with a form of InSbS₃, in space group Pnma. That structure has a formation energy of −0.623 eV per atom and 23.9 Å³ per atom, and is listed with 20 atoms in its primitive cell. On its own mesh of k-points, that structure's gap is 1.8 eV in r²SCAN+rVV10.", "No moments survive from a start with parallel spins.", "The band gap is indirect, from a point near k = (0.13, 0.24, 0.44) to a point near k = (0, 0, 0.33). The least direct gap lies at a point near k = (0.04, 0, 0.44). Here k is in the reciprocal axes of the conventional cell."]}, "run_times": {"relaxation_and_ground_state": ["The learned potential PET-MAD, first guess at the structure, which DFT may not use (10 atoms): 14 s on 4 vCPUs (AMD EPYC).", "r²SCAN+rVV10 single point, 3 runs (10 atoms): from 4 s (24 k-points) to 21 s (150 k-points) on 4 vCPUs, summing to 34 s.", "r²SCAN+rVV10 relaxation (10 atoms, 36 k-points, 9 steps): 17 s on 4 vCPUs (Intel Xeon 6975P-C).", "r²SCAN+rVV10 single point with band energies, 4 runs (10 atoms, 36 k-points): from 6 s (bands at 35 k-points) to 12 s (bands at 102 k-points) on 4 vCPUs, summing to 36 s.", "r²SCAN+rVV10+SOC single point with band energies, 2 runs (10 atoms, 24 k-points): 17 s (bands at 14 k-points) and 21 s (with a search for the band edges over many further k-points) on 4 vCPUs (Intel Xeon).", "Together these used 9.3 vCPU-minutes."]}}